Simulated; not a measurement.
{"formula": "Na2Mn2PdO6", "space_group": "C2/m", "property": "magnetic ground state among collinear orders", "method": {"name": "r²SCAN+U (U = 1.7 eV on Mn)", "program": "dft", "known_error": "On oxides and halides with a U in our tests, it told rightly whether a magnet has a net moment or is an antiferromagnet in 158 of 184, missed measured ordered moments by 0.3 μB on average, and gave an order to 10 of 11 that really have none. Its competing phases and elements may have used any of our builds. Put on one zero, their energies agreed within 0.13 meV per atom in nine of ten, but about one magnetic run in fifty ended in another state."}, "notes": ["The moments are spins alone, and a site's is that within a sphere whose radius is about 0.4 of its atom's shortest bond.", "A label such as O2 counts that element's sites, in the structure's order.", "In our tests on oxides, the gap in r²SCAN with a U missed measured ones by 0.5 eV on average, and was about as often too wide as too narrow."], "caution": "Some of these results are doubtful; see the notes after them.", "structure": {"cell": {"a": 5.468, "b": 8.744, "c": 5.778, "beta": 110.06}, "sites": [["Na", "4g", 0, 0.1718, 0], ["Mn", "4h", 0, 0.334, 0.5], ["Pd", "2c", 0, 0, 0.5], ["O", "4i", 0.2644, 0, 0.3243], ["O", "8j", 0.2057, 0.1752, 0.7006]], "relaxed_in": "r²SCAN+U (U = 1.7 eV on Mn)", "starting_structure": "a calculated one from the Alexandria database"}, "values": {"magnetic_order": "antiferromagnetic", "kind_of_order_is_decided_in_this_method": true, "net_moment_μB_per_formula_unit": 0.0, "site_moments_μB": {"Mn": [3.31, -3.31], "O2": [0.08, -0.08]}, "list_of_orders": [{"order": "the ground state's order (spins opposed in all of the Mn–Mn pairs at 2.91 Å, all at 3.10 Å, all at 5.67 Å and none at 5.78 Å)", "energy_meV_per_magnetic_atom": -22}, {"order": "spins opposed in all of the Mn–Mn pairs at 2.91 Å, all at 3.10 Å, none at 5.67 Å and all at 5.78 Å", "energy_meV_per_magnetic_atom": -21}, {"order": "spins opposed in all of the Mn–Mn pairs at 2.91 Å, half at 3.10 Å, half at 5.67 Å and none at 5.78 Å", "energy_meV_per_magnetic_atom": -14.7}, {"order": "spins opposed in all of the Mn–Mn pairs at 2.91 Å, half at 3.10 Å, half at 5.67 Å and all at 5.78 Å", "energy_meV_per_magnetic_atom": -14.6}, {"order": "parallel spins", "energy_meV_per_magnetic_atom": 0}]}, "ground_state": {"method": "r²SCAN+U", "program": "dft", "energy_above_hull_meV_per_atom": 64}, "notes_on_the_results": {"notes": ["By their coarse meshes of k-points, the list's energies can be several meV off.", "Spins are opposed in all of the Mn–Mn pairs at 2.90 Å and in all at 3.10 Å. The spins form alternating (010) layers, 1.5 to 2.9 Å apart.", "This is the lowest state found from 12 collinear starts. The list's distances and energies, per Mn, are from rougher runs with fewer k-points, on the structure relaxed from parallel spins. With the two compared states relaxed and with the full k-points, this state lies 22 meV per Mn below parallel spins. The list leaves out further states, from −13.8 up.", "The electrons with a U may settle in several states, and this is the lowest that a search found in this cell."]}}